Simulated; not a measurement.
{"formula": "WCoSi", "space_group": "Pnma", "property": "Bader charges", "method": {"name": "r²SCAN, with Bader's analysis of the density", "program": "our DFT code", "known_error": "In our tests on over 100 crystals, our DFT code's and VASP's mean charges of an element differed by 0.01 e in the median, and by about 0.3 e at most, in perchlorates, where our DFT code's match a calculation with all the electrons."}, "notes": ["A Bader charge is not an oxidation state: in a salt it's usually smaller, and in an alloy it also counts how the atoms share the space.", "Our own script averages the atoms' charges, and gives any maximum of the density on a bond between two like atoms of a non-metal or metalloid to those atoms.", "Electrons between the atoms, as in an electride, count as an atom's unless the density has a maximum there.", "The values leave out spin–orbit coupling.", "The remaining notes are on the crystal's structure and ground state.", "r²SCAN puts the magnetic metals Cr, Fe and Co too low in energy beside many of their compounds, so one that has been made can seem unstable, most of all where that element is among its competing phases."], "caution": "The crystal's structure or ground state is in some doubt; see the notes after the results.", "structure": {"cell": {"a": 6.037, "b": 3.574, "c": 6.876}, "sites": [["W", "4c", 0.0242, 0.25, 0.1681], ["Co", "4c", 0.1471, 0.25, 0.5623], ["Si", "4c", 0.2794, 0.25, 0.876]], "relaxed_in": "r²SCAN", "starting_structure": "a calculated one from the Open Quantum Materials Database"}, "values": {"mean_charges_e": {"W": 0.65, "Co": -0.55, "Si": -0.1}, "mean_basin_volumes_Å3": {"W": 14.4, "Co": 11.3, "Si": 11.3}}, "ground_state": {"method": "r²SCAN", "program": "our DFT code", "energy_above_hull_meV_per_atom": 85, "magnetic_order": "antiferromagnetic", "kind_of_order_is_decided_in_this_method": false}, "notes_on_the_results": {"notes": ["The remaining notes are on the crystal's structure and ground state.", "The crystal lies 85 meV per atom above another structure of this formula, one from our own calculations in space group Ama2.", "The magnetic order is undecided, since the lowest states are too close to rank with confidence. DFT often gives a metal weak moments that the real one lacks, so this one's may not be real."]}, "run_times": {"this_property": ["Our DFT code, r²SCAN single point with Bader charges (12 atoms, 588 k-points, spin-polarised): 81 s on 16 vCPUs (AMD EPYC)."]}}